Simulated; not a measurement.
{"formula": "NaAgGa2O4", "space_group": "I-4", "property": "Bader charges", "method": {"name": "r²SCAN, with Bader's analysis of the density", "program": "our DFT code", "known_error": "In our tests on over 100 crystals, our DFT code's and VASP's mean charges of an element differed by 0.01 e in the median, and by about 0.3 e at most, in perchlorates, where our DFT code's match a calculation with all the electrons."}, "notes": ["A Bader charge is not an oxidation state: in a salt it's usually smaller, and in an alloy it also counts how the atoms share the space.", "Our own script averages the atoms' charges, and gives any maximum of the density on a bond between two like atoms of a non-metal or metalloid to those atoms.", "The remaining notes are on the crystal's structure and ground state.", "r²SCAN puts Cu's and Ag's filled d levels too high, so such a compound's gap is typically 0.8 to 1.5 eV too narrow, and can close."], "structure": {"cell": {"a": 5.1, "c": 8.152}, "sites": [["Na", "2a", 0, 0, 0], ["Ag", "2c", 0, 0.5, 0.25], ["Ga", "2b", 0, 0, 0.5], ["Ga", "2d", 0, 0.5, 0.75], ["O", "8g", 0.1694, 0.2536, 0.6226]], "relaxed_in": "r²SCAN", "starting_structure": "a calculated one, made by putting other elements into a structure from the Materials Project or the Crystallography Open Database and relaxing it with the learned potential PET-OMat"}, "values": {"mean_charges_e": {"Na": 0.88, "Ag": 0.58, "Ga": 1.91, "O": -1.32}, "mean_basin_volumes_Å3": {"Na": 8.6, "Ag": 20.4, "Ga": 8.8, "O": 14.9}}, "ground_state": {"method": "r²SCAN", "program": "our DFT code", "energy_above_hull_meV_per_atom": 49, "magnetic_order": "none"}, "run_times": {"this_property": ["Our DFT code, r²SCAN single point with Bader charges (8 atoms, 400 k-points): 7 s on 4 vCPUs (AMD EPYC)."]}}